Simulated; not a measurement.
{"material": "amorphous B₀.₅Ti₀.₅O₁.₅N₀.₁₇ on 4H-SiC", "family": "amorphous insulators on GaN and silicon carbide", "design": {"channel": "4H-SiC", "host": "B", "guest": "Ti", "share": 0.5, "nitrogen": 0.1}, "what": "one cell of amorphous B₀.₅Ti₀.₅O₁.₅N₀.₁₇", "formula": "Ti22B22N8O65", "method": "Quenched from the melt with the learned potential PET-MAD, which also gave the vibrations, and relaxed with its cell in r²SCAN (our DFT code). The gap with vibrations is from one snapshot, so its difference from the gap at rest is noisy. A gap is at Γ. It passes over one filled level for every 20 anions, and up to as many empty ones that are spread over fewer than ten atoms. The optical permittivity is from r²SCAN in VASP.", "check_against_measurements": {"summary": "Barriers for holes were compared with 18 photoemission values from three groups, mostly of simple oxides on GaN. A change of insulator within one group's values was 0.63 eV off, against 1.03 eV for predicting no change, but among the metal oxides alone it was hardly better than predicting no change. Barriers for electrons failed the same check (1.6 eV off, no better than no change), and oxynitrides, the interface's own dipole and the other properties are unchecked.", "properties": {"barrier for holes": {"bar": "missed, with an error in a change of 0.63 eV, where 0.5 was allowed and predicting no change gives 1.03", "least_change_taken_as_resolved": "0.65 eV"}}, "failed": {"barrier for electrons": "an error in a change of 1.63 eV, against a bar of 0.50 and 1.60 for predicting no change"}}, "known_limit": "Against 12 measured cases on GaN and SiC, ten of this method's conduction edges were within about 0.8 eV, as often high as low. MgO's was about 3 eV too low, and that of an oxide of Al and Ti 1.5 eV too high. So a change in the barrier for electrons between insulators was no better than predicting none.", "caveats": ["By our own rule, a cell is partly crystallised if its cations' strongest Bragg peak is over half a perfect crystal's. Glassy ones have 0.15 to 0.4 of it, and some lie between.", "The hybrid's gaps of these glasses can miss those of real films by about 2 eV either way. Silica's is 9.9 eV against a measured 8.9 (Afanas'ev and Stesmans, 2000), and MgO's barriers on GaN are 2.3 eV for holes and 0.1 for electrons, against a measured 1.2 and 2.8 (Supardan and colleagues, 2019)."], "quench_ps": 14.4, "partly_crystallised": false, "density_g_cm3": 2.669, "optical_permittivity_zz": 3.663, "gap_ev": {"r2scan": 3.097, "hse06": 4.154, "dielectric_dependent_pbe0": 4.97, "dielectric_dependent_pbe0_with_vibrations": 4.957}, "cations": {"B": {"anions_around": 3.045, "median_bond_angstrom": 1.378}, "Ti": {"anions_around": 5.091, "median_bond_angstrom": 1.902}}, "largest_force_left_ev_angstrom": 0.353, "structure_from_learned_potential": {"lattice_angstrom": [[11.828, 0.0, 0.0], [0.0, 11.828, 0.0], [0.0, 0.0, 11.828]], "sites_fractional": [["N", 0.8965, 0.7128, 0.0639], ["O", 0.8726, 0.4081, 0.4092], ["N", 0.0566, 0.7439, 0.8085], ["O", 0.0586, 0.3234, 0.1442], ["N", 0.2402, 0.9475, 0.5627], ["O", 0.5676, 0.8447, 0.6291], ["O", 0.2645, 0.4485, 0.3763], ["Ti", 0.7986, 0.0113, 0.8603], ["O", 0.3254, 0.1756, 0.578], ["O", 0.2563, 0.6481, 0.3575], ["O", 0.5992, 0.3203, 0.0577], ["N", 0.1188, 0.4641, 0.5262], ["O", 0.4544, 0.4119, 0.1682], ["O", 0.3173, 0.0636, 0.9523], ["B", 0.4915, 0.9101, 0.3608], ["O", 0.6776, 0.4713, 0.8222], ["Ti", 0.6615, 0.9723, 0.1655], ["B", 0.7725, 0.0479, 0.6538], ["O", 0.3756, 0.5643, 0.4963], ["Ti", 0.7259, 0.2333, 0.0205], ["O", 0.0049, 0.08, 0.2203], ["Ti", 0.1303, 0.8371, 0.5537], ["Ti", 0.9385, 0.3831, 0.0406], ["B", 0.9522, 0.5515, 0.7218], ["Ti", 0.6041, 0.8693, 0.7866], ["O", 0.7124, 0.1193, 0.1331], ["B", 0.7602, 0.3938, 0.8371], ["O", 0.7641, 0.0579, 0.5389], ["O", 0.4705, 0.913, 0.8435], ["B", 0.1722, 0.3217, 0.1239], ["B", 0.1412, 0.4761, 0.6454], ["B", 0.0117, 0.1146, 0.9281], ["O", 0.6998, 0.9051, 0.9072], ["O", 0.765, 0.2723, 0.2976], ["Ti", 0.2893, 0.0445, 0.4686], ["O", 0.7159, 0.1452, 0.9042], ["B", 0.9938, 0.8376, 0.756], ["O", 0.475, 0.2204, 0.188], ["N", 0.0751, 0.5526, 0.7169], ["O", 0.5932, 0.4419, 0.4856], ["Ti", 0.2943, 0.2669, 0.7181], ["O", 0.9244, 0.0444, 0.9517], ["B", 0.3487, 0.7583, 0.1389], ["N", 0.1784, 0.7184, 0.6326], ["O", 0.3985, 0.2505, 0.4082], ["B", 0.1749, 0.3998, 0.4386], ["O", 0.3843, 0.319, 0.8277], ["O", 0.9703, 0.9423, 0.4253], ["O", 0.5995, 0.6164, 0.5634], ["Ti", 0.6066, 0.7712, 0.5114], ["B", 0.1631, 0.4534, 0.964], ["B", 0.8579, 0.3107, 0.3514], ["B", 0.8768, 0.8172, 0.1328], ["O", 0.9817, 0.2852, 0.6103], ["O", 0.894, 0.8573, 0.8196], ["O", 0.7139, 0.5933, 0.4037], ["O", 0.8884, 0.5061, 0.1111], ["Ti", 0.5865, 0.583, 0.8711], ["O", 0.0137, 0.8846, 0.6556], ["O", 0.8919, 0.5108, 0.631], ["B", 0.1134, 0.6726, 0.721], ["Ti", 0.4779, 0.495, 0.5843], ["O", 0.6944, 0.9926, 0.7193], ["O", 0.4101, 0.9847, 0.3905], ["O", 0.1687, 0.0644, 0.3533], ["O", 0.4169, 0.3446, 0.5918], ["Ti", 0.9158, 0.2294, 0.7407], ["B", 0.7135, 0.5913, 0.2866], ["O", 0.8919, 0.5933, 0.8131], ["O", 0.7862, 0.0224, 0.2986], ["O", 0.1414, 0.295, 0.4103], ["O", 0.4149, 0.6646, 0.1555], ["O", 0.6271, 0.6152, 0.0175], ["Ti", 0.8136, 0.9589, 0.4348], ["O", 0.4987, 0.803, 0.4072], ["B", 0.6427, 0.5445, 0.4791], ["O", 0.0492, 0.449, 0.9556], ["Ti", 0.421, 0.9516, 0.9815], ["O", 0.4569, 0.5339, 0.7381], ["O", 0.9465, 0.2338, 0.3374], ["Ti", 0.8481, 0.1521, 0.2269], ["O", 0.7737, 0.869, 0.1323], ["O", 0.4559, 0.5177, 0.9577], ["O", 0.6182, 0.5558, 0.2342], ["Ti", 0.1047, 0.1947, 0.2909], ["O", 0.12, 0.0823, 0.9563], ["Ti", 0.5206, 0.5616, 0.1143], ["O", 0.742, 0.8294, 0.4615], ["O", 0.8708, 0.2443, 0.095], ["B", 0.516, 0.314, 0.1335], ["O", 0.2657, 0.7897, 0.2152], ["Ti", 0.3695, 0.3034, 0.2645], ["O", 0.8049, 0.6363, 0.2334], ["O", 0.1458, 0.8172, 0.3699], ["N", 0.2349, 0.2537, 0.2034], ["O", 0.3621, 0.8258, 0.0475], ["O", 0.9644, 0.8566, 0.2003], ["O", 0.2217, 0.3818, 0.0375], ["B", 0.8617, 0.6178, 0.1324], ["B", 0.221, 0.1029, 0.9038], ["Ti", 0.9258, 0.7179, 0.8966], ["B", 0.2982, 0.5589, 0.4119], ["O", 0.8016, 0.3699, 0.9457], ["B", 0.2248, 0.7515, 0.3163], ["O", 0.2234, 0.1625, 0.802], ["N", 0.8648, 0.0886, 0.7194], ["Ti", 0.0487, 0.9416, 0.2975], ["O", 0.6148, 0.7143, 0.8062], ["O", 0.5432, 0.9811, 0.066], ["O", 0.9947, 0.2192, 0.8765], ["Ti", 0.9613, 0.4139, 0.535], ["B", 0.3862, 0.2586, 0.5207], ["O", 0.2197, 0.4035, 0.6977], ["O", 0.5739, 0.9388, 0.2851], ["Ti", 0.3623, 0.4706, 0.8479], ["O", 0.2279, 0.5236, 0.9008], ["O", 0.7986, 0.3307, 0.7506]]}, "structure_after_r2scan": {"lattice_angstrom": [[11.543, 0.666, -0.735], [0.666, 11.452, 0.608], [-0.735, 0.608, 11.619]], "sites_fractional": [["N", 0.8888, 0.702, 0.084], ["O", 0.8162, 0.38, 0.4413], ["N", 0.0629, 0.714, 0.8682], ["O", 0.0551, 0.3201, 0.162], ["N", 0.2942, 0.8991, 0.606], ["O", 0.6716, 0.8063, 0.6323], ["O", 0.1577, 0.523, 0.3566], ["Ti", 0.8252, 0.0156, 0.8789], ["O", 0.3409, 0.1712, 0.6031], ["O", 0.2498, 0.6703, 0.2652], ["O", 0.5765, 0.3103, 0.0402], ["N", 0.0267, 0.5014, 0.5087], ["O", 0.4411, 0.3824, 0.1585], ["O", 0.3149, 0.0741, 0.8846], ["B", 0.5269, 0.9113, 0.387], ["O", 0.6611, 0.4751, 0.7711], ["Ti", 0.6469, 0.9719, 0.168], ["B", 0.8254, 0.0444, 0.6714], ["O", 0.2971, 0.6158, 0.4707], ["Ti", 0.7179, 0.2243, 0.0173], ["O", 0.03, 0.0847, 0.2471], ["Ti", 0.1744, 0.8151, 0.6255], ["Ti", 0.9215, 0.3743, 0.0397], ["B", 0.8965, 0.6098, 0.706], ["Ti", 0.6443, 0.8614, 0.773], ["O", 0.7217, 0.1049, 0.1503], ["B", 0.7598, 0.4028, 0.8084], ["O", 0.8581, 0.0119, 0.5707], ["O", 0.5162, 0.9599, 0.7929], ["B", 0.1695, 0.3174, 0.1412], ["B", 0.0803, 0.5179, 0.6237], ["B", 0.0192, 0.122, 0.9673], ["O", 0.7606, 0.8605, 0.9005], ["O", 0.752, 0.2196, 0.3405], ["Ti", 0.328, 0.0233, 0.5194], ["O", 0.7034, 0.1237, 0.9135], ["B", 0.0467, 0.8341, 0.8202], ["O", 0.4889, 0.1806, 0.1788], ["N", 0.0211, 0.581, 0.7062], ["O", 0.4964, 0.4729, 0.4096], ["Ti", 0.2649, 0.2949, 0.7013], ["O", 0.9319, 0.0608, 0.998], ["B", 0.3777, 0.7614, 0.0698], ["N", 0.2123, 0.6678, 0.7305], ["O", 0.4269, 0.2338, 0.4333], ["B", 0.1049, 0.4501, 0.4309], ["O", 0.3542, 0.3353, 0.8093], ["O", 0.0562, 0.856, 0.4739], ["O", 0.575, 0.585, 0.5427], ["Ti", 0.6848, 0.7167, 0.5221], ["B", 0.1298, 0.4546, 0.9641], ["B", 0.8353, 0.2822, 0.3852], ["B", 0.8776, 0.8036, 0.1512], ["O", 0.9916, 0.2982, 0.6189], ["O", 0.9579, 0.8908, 0.8719], ["O", 0.67, 0.5827, 0.3822], ["O", 0.8565, 0.4928, 0.1054], ["Ti", 0.5576, 0.5768, 0.836], ["O", 0.0876, 0.8875, 0.726], ["O", 0.821, 0.5847, 0.6108], ["B", 0.112, 0.6262, 0.7968], ["Ti", 0.4244, 0.5184, 0.5438], ["O", 0.7347, 0.0015, 0.7203], ["O", 0.4441, 0.9809, 0.4315], ["O", 0.1911, 0.0893, 0.4245], ["O", 0.3762, 0.3637, 0.5742], ["Ti", 0.9683, 0.2403, 0.7627], ["B", 0.6974, 0.5622, 0.2714], ["O", 0.8503, 0.6555, 0.7977], ["O", 0.8771, 0.9839, 0.3365], ["O", 0.1324, 0.3319, 0.4283], ["O", 0.4379, 0.6538, 0.1097], ["O", 0.6287, 0.555, 0.9867], ["Ti", 0.8937, 0.9005, 0.4774], ["O", 0.5576, 0.7948, 0.423], ["B", 0.5808, 0.5413, 0.4362], ["O", 0.0128, 0.4716, 0.9627], ["Ti", 0.4371, 0.9559, 0.918], ["O", 0.4323, 0.5484, 0.6975], ["O", 0.9444, 0.2392, 0.3577], ["Ti", 0.8586, 0.1391, 0.2543], ["O", 0.7696, 0.8617, 0.1587], ["O", 0.4236, 0.5373, 0.9154], ["O", 0.631, 0.4963, 0.2094], ["Ti", 0.1137, 0.2139, 0.3311], ["O", 0.1285, 0.069, 0.9511], ["Ti", 0.5203, 0.5199, 0.0783], ["O", 0.8091, 0.7837, 0.4637], ["O", 0.8529, 0.2483, 0.1201], ["B", 0.5044, 0.2853, 0.1202], ["O", 0.3096, 0.8219, 0.1388], ["Ti", 0.4001, 0.2651, 0.2739], ["O", 0.7876, 0.6168, 0.2369], ["O", 0.2042, 0.872, 0.2899], ["N", 0.2472, 0.2498, 0.2363], ["O", 0.3864, 0.8167, 0.9617], ["O", 0.9781, 0.8396, 0.2056], ["O", 0.2032, 0.3751, 0.0448], ["B", 0.8428, 0.6037, 0.1388], ["B", 0.2001, 0.1152, 0.8772], ["Ti", 0.9069, 0.7357, 0.9173], ["B", 0.233, 0.6055, 0.3644], ["O", 0.7795, 0.3539, 0.9255], ["B", 0.2571, 0.7869, 0.2327], ["O", 0.1559, 0.2048, 0.7866], ["N", 0.8895, 0.1119, 0.7506], ["Ti", 0.0542, 0.926, 0.3047], ["O", 0.5774, 0.7271, 0.8107], ["O", 0.5371, 0.9738, 0.0441], ["O", 0.9955, 0.2429, 0.9339], ["Ti", 0.8945, 0.4345, 0.5636], ["B", 0.385, 0.2562, 0.5324], ["O", 0.1905, 0.4528, 0.6659], ["O", 0.5875, 0.9587, 0.3023], ["Ti", 0.3106, 0.5273, 0.7889], ["O", 0.1792, 0.5167, 0.8811], ["O", 0.8437, 0.3738, 0.7384]]}, "run_times": ["r²SCAN and HSE06 on the channel's crystal in our DFT code (8 atoms): 8 s on 16 vCPUs (Intel Xeon).", "melt, quench and vibrations of the glass with PET-MAD, 6 runs (117 atoms): 2,244 to 2,780 s each on 4 vCPUs (AMD EPYC).", "r²SCAN relaxation of the glass in our DFT code, 6 runs (117 atoms): 202 to 978 s each on 16 vCPUs (AMD EPYC, Intel Xeon).", "levels of the glass in our DFT code, once with HSE06 and twice with dielectric-dependent PBE0, 6 runs (117 atoms): 269 to 354 s each on 16 vCPUs (AMD EPYC).", "melt and quench of the insulator on the channel with PET-MAD, 10 runs (286 atoms): 1,189 to 1,949 s each on 16 vCPUs (AMD EPYC).", "r²SCAN relaxation of the stack in our DFT code, 10 runs (382 atoms): 259 to 404 s each on 16 vCPUs (AMD EPYC, Intel Xeon)."]}